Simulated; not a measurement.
{"formula": "MnCu4", "space_group": "I4/m", "property": "electric field gradients and quadrupole couplings", "method": {"name": "r²SCAN", "program": "dft", "known_error": "In our tests on 74 crystals, none a known magnet or with a U, 83 quadrupole couplings lay typically 10% from the measured ones, but small ones can be far off, and in four salts with nearly degenerate d orbitals Fe's Mössbauer splittings were mostly 1.6 to 3 times too large."}, "notes": ["The gradients are for atoms at rest. Vzz is the tensor's principal value of largest size. A coupling is the size of eQVzz/h, for the isotope's tabulated quadrupole moment Q (Stone, IAEA, INDC(NDS)-0833, 2021).", "The gradients are those of the magnetic state, whose order, uneven filling of the orbitals or slight distortion can give a site a gradient or an asymmetry that the structure's symmetry forbids. Where it makes a site's atoms differ, the largest is given. An NQR line leaves out the hyperfine field of that order, which would split it.", "The remaining notes are on the crystal's structure and ground state.", "r²SCAN can give a metal moments that are too large, or that the real one lacks, and can choose the wrong order."], "caution": "Some of these results are doubtful; see the notes after them.", "values": {"sites": {"Mn": {"Vzz_1e21_V_per_m2": -0.58, "asymmetry": 0.0, "isotope": "55Mn", "quadrupole_coupling_size_MHz": 4.63, "highest_NQR_line_MHz": 1.39}, "Cu": {"Vzz_1e21_V_per_m2": -0.73, "asymmetry": 0.44, "Vzz_axis": "at right angles to c", "isotope": "63Cu", "quadrupole_coupling_size_MHz": 3.86, "highest_NQR_line_MHz": 1.99}}}, "structure": {"cell": {"a": 5.789, "c": 3.593}, "sites": [["Mn", "2a", 0, 0, 0], ["Cu", "8h", 0.1973, 0.4013, 0]], "relaxed_in": "r²SCAN", "starting_structure": "a calculated one from the Alexandria database"}, "ground_state": {"method": "r²SCAN", "program": "dft", "energy_above_hull_meV_per_atom": 0, "magnetic_order": "ferromagnetic"}, "notes_on_the_results": {"notes": ["By Löwdin's projections, Cu's d orbitals hold 9.77 electrons, and dxy + dx²−y² − (dxz + dyz)/2 − dz² is −0.01, with z along the axis of Vzz. These counts move charge from anions to cations, so they compare only between sites with like neighbours, and to about 0.03 electron. A positive imbalance makes Vzz more positive, but uneven p orbitals, which aren't counted, often outweigh it.", "At Mn, a coarser mesh of k-points may change the gradient by up to a quarter, or by 0.04 × 10²¹ V/m² where it is small."]}, "run_times": {"this_property": ["r²SCAN single point with electric field gradients, 2 runs (5 atoms, spin-polarised): 34 s (3,072 k-points) and 71 s (6,912 k-points) on 16 vCPUs (AMD EPYC).", "r²SCAN single point (5 atoms, 1,440 k-points, spin-polarised): 77 s on 4 vCPUs (AMD EPYC).", "Together these used 33 vCPU-minutes."]}}